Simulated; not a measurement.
{"material": "amorphous SiO₂/largely crystalline HfO₂ with an oxide layer of 75% Sn and 25% Ce", "family": "dipole layers between amorphous silica and largely crystalline hafnia", "design": {"dopant": "Sn", "codopant": "Ce", "share": 25}, "added_cations_1e14_per_cm2": {"Ce": 1.81, "Sn": 5.44}, "method": "Learned potentials made this structure. NEP89 quenched the two films, and PET-MAD relaxed them, and then, with every mass set to 25 u, melted the middle of the stack at 5000 K, held it at 3200 K for 4.5 ps, cooled it to 1400 K in 9 ps and then to 100 K, and relaxed it. r²SCAN at 500 eV (PAW, Γ point, dipole correction) then relaxed it for up to 12 steps, towards 0.12 eV/Å. Atoms tagged 0 stayed where the potentials put them, and those tagged 2 moved as one body. The undoped stacks' and crystalline oxides' values were calculated beforehand in the DFT code, with the same PAW files. A threshold shift is the vacuum step of a blank, which is the same stack with a layer of HfO₂, less this stack's.", "check_against_measurements": "This method missed its check: for six elements, differences between mean shifts were 0.32 V off, where 0.25 was allowed and predicting no change gives 0.44. That supports a large change's direction, and not its size. The other quantities are unchecked. No measured shift was compared for Ce. No measured shift was compared for Sn.", "limits": "There is no silicon channel, gate metal or fixed charge, and the layer was put at the interface by hand. The potentials have no explicit long-range electrostatics. PET-MAD's energies favour large dipoles more than r²SCAN's do, so it probably exaggerates differences between layers. The slab's free faces can set its gap. The melt's height is fixed by an assumed volume for each oxide, which the added thickness mostly repeats.", "note": "This is one small glass. Its step scatters from glass to glass by 0.6 to 1.2 V, depending on the layer, so only the mean of many is a prediction. A state's shares are as the DFT code divides it among the atoms, and another division would give other shares.", "zero_of_the_shifts": "The blank only adds HfO₂ to HfO₂, which should shift nothing, yet its vacuum step lies 0.26 ± 0.05 V from that of the stack with no layer, for an unknown cause. So the zero of these shifts is unsure by about that much, and those from the blank were mostly more negative than the measured ones. This layer's mean shift is negative from the blank and positive from the stack with no layer, so the calculation doesn't show which way it moves a threshold.", "threshold_shift_of_all_cells_V": {"mean": -0.17, "standard_error": 0.061, "cells": 120, "mean_from_the_stack_with_no_layer": 0.108}, "r2SCAN": {"vacuum_step_hafnia_less_silica_eV": -1.661, "slab_gap_eV": 1.38, "highest_filled_state_shares": {"O": 0.93, "Si": 0.01, "Hf": 0.02, "Sn": 0.0, "Ce": 0.04}, "lowest_empty_state_shares": {"O": 0.04, "Si": 0.0, "Hf": 0.0, "Sn": 0.0, "Ce": 0.96}, "threshold_shift_V": -0.197, "largest_force_left_eV_per_angstrom": 0.108, "dopants": {"Ce": {"effective_coordination_number": 4.49, "oxygen_bond_angstrom": 2.197, "share_of_its_oxygens_on_Si": 0.6, "share_of_its_oxygens_on_Hf": 0.4}, "Sn": {"effective_coordination_number": 5.03, "oxygen_bond_angstrom": 2.024, "share_of_its_oxygens_on_Si": 0.21, "share_of_its_oxygens_on_Hf": 0.9}}, "Si_O_Si_bridges": 42, "oxygens_on_one_Si": 13, "O_O_bonds": 0}, "structure_from_the_learned_potentials": {"cell_angstrom": [10.5, 10.5, 30.0], "elements": "O O Si O Si O O O O O Si Si O O O O O O O Si O O Si O O O O O Si O O O O Si O Si O Si O O Si O O O Si O O O Si O Si Si Si Si Si O O O O O O O O O Si Si Si Si O Si O Si Hf O O O Hf Hf O O O O O O Hf Hf O O O O O O O O O O O O O O O Hf Hf O O Hf Hf O O Hf Hf O O O Hf O O Hf Hf Hf O Hf O O O O O Hf O O Hf Hf O Hf O O O O Hf Hf O O Hf Hf Sn O O O Sn O O O O Ce O Sn O O O O O Sn O O Sn O Ce Sn", "tags": "000100110111100000111011001101010000010101100100101111111100111110000000112212212121222121111221222222112111122221221122112121122211211112121112111111111111111111111111", "positions_angstrom": [[3.497, 2.172, 6.592], [4.709, 10.22, 8.919], [0.591, 2.062, 8.954], [7.388, 2.55, 9.321], [2.102, 1.363, 6.602], [1.678, 7.81, 5.494], [0.75, 2.038, 10.542], [3.927, 3.859, 12.572], [9.574, 1.588, 8.61], [8.49, 0.979, 11.009], [6.97, 3.942, 9.94], [9.32, 5.052, 11.765], [5.689, 3.868, 10.882], [1.025, 2.388, 5.936], [9.637, 4.157, 6.685], [4.038, 8.484, 6.146], [7.383, 0.137, 8.561], [5.687, 0.768, 6.752], [5.032, 8.151, 10.926], [4.823, 4.918, 11.759], [10.166, 6.15, 10.789], [10.448, 8.305, 9.227], [4.764, 1.035, 9.96], [8.201, 4.515, 10.775], [1.365, 6.654, 7.874], [8.922, 6.267, 8.305], [8.069, 7.692, 10.524], [2.382, 7.843, 10.165], [2.509, 8.99, 6.252], [6.447, 0.952, 15.196], [2.26, 10.498, 5.727], [3.596, 1.529, 10.978], [4.19, 7.248, 8.522], [8.236, 1.189, 9.429], [9.948, 6.637, 5.959], [6.011, 10.142, 7.893], [7.526, 5.428, 6.265], [3.995, 7.286, 10.123], [5.747, 3.474, 6.666], [3.822, 5.464, 15.86], [4.978, 2.168, 7.206], [7.538, 10.155, 12.984], [10.312, 3.842, 12.201], [4.911, 2.234, 8.849], [9.001, 5.64, 6.813], [9.968, 10.187, 15.004], [5.216, 6.1, 6.626], [1.629, 1.094, 8.15], [0.531, 2.389, 12.107], [0.963, 3.523, 8.314], [0.457, 10.398, 13.736], [9.285, 7.144, 9.664], [5.759, 2.096, 14.231], [3.502, 2.296, 12.433], [5.93, 0.411, 16.829], [3.808, 5.81, 10.804], [5.267, 8.74, 13.73], [1.966, 2.436, 12.808], [6.573, 4.87, 8.719], [2.074, 9.091, 7.804], [10.332, 1.218, 12.97], [5.986, 0.702, 10.99], [9.542, 2.08, 19.93], [4.406, 1.444, 13.51], [7.217, 0.919, 12.038], [6.244, 4.941, 7.112], [4.938, 7.596, 7.154], [1.471, 7.997, 8.8], [6.199, 8.6, 7.426], [1.042, 6.544, 6.275], [1.518, 5.007, 5.992], [0.704, 3.779, 6.711], [9.794, 9.026, 20.424], [1.277, 2.529, 20.79], [6.358, 6.453, 22.691], [9.858, 3.93, 22.501], [6.332, 3.798, 20.369], [8.107, 5.338, 22.983], [8.103, 9.217, 24.437], [7.981, 10.394, 20.669], [6.357, 3.929, 22.499], [9.952, 10.157, 18.839], [2.857, 6.453, 22.692], [7.604, 10.46, 16.924], [4.607, 5.339, 22.983], [1.106, 0.09, 22.969], [8.11, 6.778, 24.503], [4.614, 2.581, 20.426], [9.856, 1.21, 22.683], [10.261, 1.798, 17.534], [8.104, 7.892, 20.129], [9.471, 4.318, 15.616], [8.109, 4.68, 20.908], [4.604, 9.218, 24.441], [4.607, 6.778, 24.506], [1.287, 5.176, 20.812], [6.354, 9.181, 22.487], [4.605, 3.964, 24.452], [9.857, 6.456, 22.681], [4.605, 1.522, 24.498], [9.857, 9.184, 22.485], [6.358, 7.928, 24.074], [3.646, 9.35, 14.766], [2.87, 7.278, 18.907], [2.857, 9.179, 22.487], [9.176, 6.214, 15.062], [10.005, 3.947, 20.396], [9.624, 5.727, 19.164], [6.348, 5.168, 18.835], [1.106, 5.338, 22.982], [9.857, 7.926, 24.068], [1.108, 3.964, 24.454], [1.106, 1.522, 24.5], [2.026, 10.405, 14.125], [2.857, 7.927, 24.074], [2.856, 1.205, 22.682], [6.869, 2.202, 13.003], [0.956, 1.22, 19.243], [9.857, 2.672, 24.081], [6.356, 2.671, 24.079], [2.701, 10.263, 18.942], [3.878, 3.653, 16.619], [8.105, 3.964, 24.455], [0.828, 7.811, 20.101], [2.855, 3.929, 22.498], [0.3, 9.146, 12.658], [7.098, 2.469, 19.165], [4.605, 0.089, 22.967], [1.102, 6.777, 24.503], [6.356, 1.206, 22.685], [8.293, 0.946, 18.82], [2.841, 3.68, 20.26], [8.106, 1.522, 24.502], [2.721, 8.842, 20.336], [4.581, 10.338, 20.822], [8.017, 7.971, 14.453], [0.844, 4.007, 18.709], [1.105, 9.217, 24.44], [1.144, 6.119, 18.888], [8.106, 0.092, 22.968], [4.586, 7.865, 20.649], [6.043, 10.473, 18.676], [6.23, 9.039, 20.254], [2.856, 2.671, 24.077], [8.034, 9.888, 14.966], [8.77, 5.833, 13.051], [0.975, 5.864, 16.91], [2.845, 7.527, 13.602], [4.31, 1.045, 19.146], [5.285, 3.3, 15.145], [0.546, 6.61, 14.411], [4.577, 5.092, 20.84], [6.09, 7.69, 18.611], [1.248, 7.37, 12.365], [2.114, 3.212, 15.988], [7.85, 6.532, 18.618], [1.044, 10.284, 20.881], [3.524, 4.738, 18.491], [2.697, 8.34, 16.127], [8.469, 6.822, 16.81], [5.763, 5.888, 12.6], [2.264, 6.569, 15.529], [4.834, 9.877, 16.302], [2.725, 2.256, 18.671], [4.638, 6.363, 19.189], [5.046, 1.772, 17.324], [6.629, 7.855, 12.451], [0.342, 3.552, 16.776]]}, "structure_after_r2SCAN": {"cell_angstrom": [10.5, 10.5, 30.0], "elements": "O O Si O Si O O O O O Si Si O O O O O O O Si O O Si O O O O O Si O O O O Si O Si O Si O O Si O O O Si O O O Si O Si Si Si Si Si O O O O O O O O O Si Si Si Si O Si O Si Hf O O O Hf Hf O O O O O O Hf Hf O O O O O O O O O O O O O O O Hf Hf O O Hf Hf O O Hf Hf O O O Hf O O Hf Hf Hf O Hf O O O O O Hf O O Hf Hf O Hf O O O O Hf Hf O O Hf Hf Sn O O O Sn O O O O Ce O Sn O O O O O Sn O O Sn O Ce Sn", "tags": "000100110111100000111011001101010000010101100100101111111100111110000000112212212121222121111221222222112111122221221122112121122211211112121112111111111111111111111111", "positions_angstrom": [[3.497, 2.172, 6.592], [4.709, 10.22, 8.919], [0.591, 2.062, 8.954], [7.379, 2.529, 9.262], [2.102, 1.363, 6.602], [1.678, 7.81, 5.494], [0.747, 2.034, 10.545], [3.915, 3.739, 12.458], [9.574, 1.588, 8.61], [8.465, 0.971, 11.005], [7.04, 3.927, 9.903], [9.367, 5.044, 11.708], [5.836, 3.836, 10.933], [1.025, 2.388, 5.936], [9.637, 4.157, 6.685], [4.038, 8.484, 6.146], [7.383, 0.137, 8.561], [5.687, 0.768, 6.752], [4.981, 8.086, 10.944], [4.831, 4.834, 11.71], [10.185, 6.219, 10.822], [10.448, 8.305, 9.227], [4.744, 1.023, 9.932], [8.37, 4.44, 10.626], [1.365, 6.654, 7.874], [8.922, 6.267, 8.305], [8.034, 7.656, 10.469], [2.37, 7.784, 10.168], [2.509, 8.99, 6.252], [6.348, 0.777, 15.126], [2.26, 10.498, 5.727], [3.533, 1.438, 10.928], [4.19, 7.248, 8.522], [8.236, 1.189, 9.429], [9.948, 6.637, 5.959], [6.011, 10.142, 7.893], [7.526, 5.428, 6.265], [3.981, 7.204, 10.111], [5.747, 3.474, 6.666], [3.654, 5.224, 15.672], [4.978, 2.168, 7.206], [7.456, 10.048, 12.897], [10.41, 3.897, 12.196], [4.911, 2.234, 8.849], [9.001, 5.64, 6.813], [9.822, 10.153, 14.89], [5.216, 6.1, 6.626], [1.629, 1.094, 8.15], [0.531, 2.405, 12.1], [0.963, 3.523, 8.314], [0.184, 10.33, 13.536], [9.29, 7.144, 9.65], [5.704, 1.956, 14.18], [3.467, 2.193, 12.377], [5.794, 0.209, 16.713], [3.883, 5.678, 10.663], [5.243, 8.646, 13.725], [1.951, 2.309, 12.83], [6.573, 4.87, 8.719], [2.074, 9.091, 7.804], [10.238, 1.288, 12.955], [5.948, 0.699, 10.971], [9.441, 1.813, 19.703], [4.343, 1.311, 13.46], [7.181, 0.856, 12.003], [6.244, 4.941, 7.112], [4.938, 7.596, 7.154], [1.471, 7.997, 8.8], [6.199, 8.6, 7.426], [1.042, 6.544, 6.275], [1.518, 5.007, 5.992], [0.704, 3.779, 6.711], [9.666, 8.751, 20.208], [1.146, 2.256, 20.571], [6.224, 6.16, 22.472], [9.724, 3.636, 22.282], [6.197, 3.534, 20.157], [7.974, 5.044, 22.764], [7.97, 8.923, 24.217], [7.859, 10.11, 20.461], [6.224, 3.635, 22.28], [9.824, 9.884, 18.62], [2.724, 6.159, 22.473], [7.468, 10.201, 16.807], [4.473, 5.045, 22.764], [0.972, -0.203, 22.749], [7.977, 6.484, 24.284], [4.483, 2.318, 20.226], [9.723, 0.916, 22.464], [10.17, 1.532, 17.303], [7.972, 7.609, 19.934], [9.418, 4.118, 15.395], [7.973, 4.427, 20.684], [4.471, 8.924, 24.221], [4.474, 6.484, 24.287], [1.152, 4.904, 20.583], [6.221, 8.887, 22.268], [4.472, 3.67, 24.233], [9.724, 6.162, 22.462], [4.472, 1.228, 24.278], [9.724, 8.89, 22.266], [6.224, 7.634, 23.854], [3.569, 9.179, 14.598], [2.738, 7.013, 18.691], [2.724, 8.885, 22.267], [9.136, 6.046, 14.934], [9.872, 3.683, 20.174], [9.486, 5.431, 18.93], [6.203, 4.889, 18.601], [0.973, 5.044, 22.762], [9.724, 7.632, 23.849], [0.974, 3.671, 24.234], [0.973, 1.228, 24.28], [1.774, 9.928, 13.672], [2.724, 7.633, 23.854], [2.723, 0.911, 22.462], [6.847, 2.103, 13.009], [0.828, 0.95, 19.014], [9.724, 2.378, 23.862], [6.223, 2.377, 23.86], [2.572, 9.993, 18.733], [3.751, 3.425, 16.472], [7.972, 3.67, 24.236], [0.682, 7.537, 19.853], [2.722, 3.635, 22.278], [-0.262, 9.192, 12.425], [6.994, 2.211, 18.987], [4.472, -0.205, 22.748], [0.969, 6.483, 24.284], [6.223, 0.912, 22.466], [8.172, 0.679, 18.648], [2.704, 3.411, 20.072], [7.973, 1.228, 24.282], [2.576, 8.572, 20.119], [4.435, 10.063, 20.614], [7.996, 7.832, 14.357], [0.721, 3.752, 18.474], [0.972, 8.923, 24.22], [1.013, 5.856, 18.652], [7.973, -0.202, 22.748], [4.448, 7.598, 20.431], [5.889, 10.222, 18.502], [6.098, 8.763, 20.052], [2.723, 2.377, 23.858], [7.908, 9.727, 14.859], [8.619, 5.706, 12.959], [0.841, 5.667, 16.655], [2.828, 7.342, 13.433], [4.16, 0.782, 18.965], [5.251, 3.163, 15.089], [0.447, 6.61, 14.202], [4.448, 4.834, 20.625], [5.968, 7.423, 18.414], [1.16, 7.726, 12.328], [2.022, 2.916, 15.794], [7.712, 6.249, 18.432], [0.908, 10.0, 20.659], [3.374, 4.494, 18.301], [2.601, 8.148, 15.934], [8.359, 6.614, 16.658], [5.654, 5.827, 12.634], [2.165, 6.387, 15.304], [4.638, 9.744, 16.183], [2.595, 1.995, 18.466], [4.506, 6.106, 18.979], [4.938, 1.584, 17.205], [6.632, 7.719, 12.379], [0.241, 3.278, 16.55]]}, "run_times": ["melt and quench of 2 cells with the learned potential PET-MAD, 64 runs (168 atoms): 2,030 to 7,468 s each on 4 vCPUs (AMD EPYC, Intel Xeon).", "r²SCAN relaxation, 128 runs (168 atoms): 374 to 7,427 s each on 16 vCPUs (AMD EPYC, Intel Xeon).", "HSE06 single point, 3 runs (168 atoms): 549 to 1,929 s each on 16 vCPUs (AMD EPYC, Intel Xeon)."]}